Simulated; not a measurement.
{"formula": "AlPo", "space_group": "P6_3/mmc", "property": "effective masses", "method": {"name": "r²SCAN+rVV10 without spin–orbit coupling or phonons, as the bare bands' conductivity masses, averaged over each edge's carriers at 300 K", "program": "The DFT code and BoltzTraP2 26.3.1", "known_error": "Without spin–orbit coupling, masses in compounds of Tl, Pb, Bi, Po or At can be far off, and in our tests on two lead chalcogenides were about four times the measured ones or more."}, "notes": ["A carrier's mass is the harmonic mean over directions.", "The distance to the next band is the least at one k-point, among the states within 0.1 eV of the edge.", "Spin–orbit coupling on its heavy atoms can change the masses markedly.", "Coordinates of k are in the reciprocal axes of the conventional cell.", "The remaining notes are on the crystal's structure and ground state.", "Nearly all the compounds of Po from which the hull is built are copies of like elements' compounds, so a missing competing phase is likelier than usual.", "The ground state's two gaps alone don't show whether spin–orbit coupling has inverted the bands.", "Without spin–orbit coupling, the gap in r²SCAN+rVV10 of a compound of Pb, Bi or Po can be far wider than the real one, as it is in PbTe and Bi₂Te₃.", "With spin–orbit coupling a gap in r²SCAN+rVV10 is usually too narrow, unless the bands are inverted, so it needn't be nearer the real one than the gap without."], "caution": "Some of these results are doubtful; see the notes after them.", "values": {"electron_mass_mₑ": 0.36, "electron_masses_by_direction_mₑ": {"in the ab plane": 0.34, "along c": 0.42}, "electron_density_of_states_mass_mₑ": 1.8, "effective_density_of_conduction_states_at_300_K_per_cm3": 6.1e+19, "conduction_bottom_at": "near k = (0.44, 0, 0)", "distance_to_the_next_conduction_band_eV": 0.14, "hole_mass_mₑ": 0.28, "hole_masses_by_direction_mₑ": {"in the ab plane": 1.1, "along c": 0.11}, "hole_density_of_states_mass_mₑ": 0.48, "effective_density_of_valence_states_at_300_K_per_cm3": 8.4e+18, "valence_top_at": "Γ", "distance_to_the_next_valence_band_eV": 0.78}, "structure": {"cell": {"a": 4.203, "c": 17.638}, "sites": [["Al", "4f", "1/3", "2/3", 0.1775], ["Po", "4f", "1/3", "2/3", 0.6014]], "relaxed_in": "r²SCAN+rVV10", "starting_structure": "a guess, made by putting other elements into another crystal's structure, with its cell estimated from like compounds, by learned potentials and a fit to DFT's volumes"}, "ground_state": {"method": "r²SCAN+rVV10", "program": "dft", "energy_above_hull_meV_per_atom": 12, "magnetic_order": "none"}, "notes_on_the_results": {"notes": ["HSE06 puts the conduction bottom at Γ, so the electrons' masses may differ from these.", "Spin–orbit coupling may invert these bands, which would make these masses false.", "The remaining notes are on the crystal's structure and ground state.", "Another structure of this formula, one built by analogy with a form of GaTe, in space group C2/m, lies 7 meV per atom below the crystal."]}, "run_times": {"this_property": ["r²SCAN+rVV10 single point with band energies, 2 runs (8 atoms, 128 k-points): 7 s (bands at 1 k-point) and 10 s (bands at 28 k-points) on 4 vCPUs (AMD EPYC).", "r²SCAN+rVV10 single point with band energies, 5 runs (8 atoms, 128 k-points): from 11 s (bands at 122 k-points) to 34 s (bands at 320 k-points) on 16 vCPUs (Intel Xeon), summing to 1.7 min.", "BoltzTraP2, band interpolation and Boltzmann transport (8 atoms, 4 bands, 502 irreducible k-points): 29 s on 4 vCPUs (AMD EPYC).", "Together these used 30 vCPU-minutes."]}}